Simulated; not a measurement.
{"formula": "Ba3Nb2O5S2", "space_group": "I4/mmm", "property": "plasma frequency and Fermi velocity", "method": {"name": "r²SCAN", "program": "The DFT code and BoltzTraP2 26.3.1", "known_error": "In our tests on 28 metals, its plasma frequencies missed the measured ones by 13% in the median and were mostly too high, most of all in the magnets Fe and FeSn, at 1.7 and 2.6 times the measured."}, "notes": ["BoltzTraP2 interpolated the bands from 273 irreducible k-points. The sums over the Fermi surface are at 300 K, without spin–orbit coupling. The plasma frequency is Drude's, unscreened. All electrons are taken to have one mean free path λ, which isn't calculated. Correlations that make electrons heavier are left out."], "values": {"plasma_frequency_eV": 2.99, "rms_fermi_velocity_1e5_m_per_s": 5.33, "resistivity_times_mean_free_path_1e-16_ohm_m2": 29.6, "lowest_plasma_frequency_eV": 0.39, "highest_plasma_frequency_eV": 3.65, "resistivity_times_mean_free_path_along_best_axis_1e-16_ohm_m2": 19.8, "resistivity_times_mean_free_path_along_worst_axis_1e-16_ohm_m2": null}, "structure": {"cell": {"a": 4.196, "c": 23.894}, "sites": [["Ba", "2a", 0, 0, 0], ["Ba", "4e", 0, 0, 0.1721], ["Nb", "4e", 0, 0, 0.4162], ["O", "2b", 0, 0, 0.5], ["O", "8g", 0, 0.5, 0.0837], ["S", "4e", 0, 0, 0.3081]], "relaxed_in": "r²SCAN", "starting_structure": "a calculated one from the Alexandria database"}, "ground_state": {"method": "r²SCAN", "program": "dft", "energy_above_hull_meV_per_atom": 71, "magnetic_order": "none"}, "notes_on_the_results": {"notes": ["The plasma frequency is 3.65 eV in the ab plane and 0.39 along c, with a root mean square of 2.99. On their own k-mesh, these sums have 0.21 states per eV and atom at the Fermi level.", "The resistivity times λ is 19.8 × 10⁻¹⁶ Ω m² in the ab plane and 1500 along c, with a harmonic mean of 29.6. A product of over 999 isn't given as a value, since it is only rough, and the k-mesh's noise can make it far too low."]}, "run_times": {"this_property": ["r²SCAN single point with band energies (12 atoms, 200 k-points, bands at 51 k-points): 11 s on 4 vCPUs (AMD EPYC).", "r²SCAN single point with band energies, 4 runs (12 atoms, 200 k-points): from 6 s (bands at 106 k-points) to 9 s (bands at 320 k-points) on 16 vCPUs (AMD EPYC), summing to 30 s.", "BoltzTraP2, band interpolation and Boltzmann transport, 3 runs (12 atoms, 4 bands): from 3 s (51 irreducible k-points) to 3 s (273 irreducible k-points) on 4 vCPUs (Intel Xeon), summing to 9 s.", "Together these used 9.3 vCPU-minutes."]}}